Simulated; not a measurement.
{"formula": "Cu4Hf7S16", "space_group": "R3m", "property": "band gap", "method": {"name": "HSE06, without phonons or spin–orbit coupling, but for the values that name the coupling", "program": "dft", "known_error": "In our tests on nine compounds of Cu with an early transition metal, HSE06 was usually too wide, by 0.3 eV on average, and in two such oxides of Ag it was within 0.25."}, "notes": ["The change that spin–orbit coupling makes to the gap is from HSE06 made self-consistent with it."], "structure": {"cell": {"a": 7.366, "c": 35.621}, "sites": [["Cu", "3a", 0, 0, 0], ["Cu", "3a", 0, 0, 0.1188], ["Cu", "3a", 0, 0, 0.287], ["Cu", "3a", 0, 0, 0.6202], ["Hf", "3a", 0, 0, 0.81], ["Hf", "9b", 0.1614, 0.8386, 0.3892], ["Hf", "9b", 0.1675, 0.8325, 0.8927], ["S", "3a", 0, 0, 0.1845], ["S", "3a", 0, 0, 0.4305], ["S", "3a", 0, 0, 0.6841], ["S", "3a", 0, 0, 0.9334], ["S", "9b", 0.1601, 0.8399, 0.7656], ["S", "9b", 0.1677, 0.8323, 0.2634], ["S", "9b", 0.1705, 0.8295, 0.0176], ["S", "9b", 0.1742, 0.8258, 0.5175]], "relaxed_in": "r²SCAN", "starting_structure": "a guess, made by putting other elements into another crystal's structure, and relaxing or resizing it with learned potentials"}, "values": {"band_gap_eV": 1.21, "gap_type": "direct", "valence_top_at": "Γ", "conduction_bottom_at": "Γ", "least_direct_gap_eV": 1.21, "band_gap_with_spin_orbit_eV": 1.19, "least_direct_gap_with_spin_orbit_eV": 1.19}, "ground_state": {"method": "r²SCAN", "program": "dft", "energy_above_hull_meV_per_atom": 0, "band_gap_eV": 0.55, "band_gap_with_spin_orbit_eV": 0.54, "magnetic_order": "none"}, "run_times": {"this_property": ["HSE06 single point, 2 runs (27 atoms): 42 s (16 k-points) and 58 s (32 k-points) on 16 vCPUs (AMD EPYC).", "HSE06+SOC single point (27 atoms, 16 k-points): 6.2 min on 32 vCPUs (AMD EPYC).", "Together these used 3.8 vCPU-hours."]}}